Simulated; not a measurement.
{"formula": "YbMn2As2", "space_group": "P-3m1", "property": "plasma frequency and Fermi velocity", "method": {"name": "r²SCAN", "program": "The DFT code and BoltzTraP2 26.3.1", "known_error": "In our tests on 28 metals, its plasma frequencies missed the measured ones by 13% in the median and were mostly too high, most of all in the magnets Fe and FeSn, at 1.7 and 2.6 times the measured."}, "notes": ["BoltzTraP2 interpolated the bands from 656 irreducible k-points. The sums over the Fermi surface are at 300 K, without spin–orbit coupling. The plasma frequency is Drude's, unscreened. All electrons are taken to have one mean free path λ, which isn't calculated. Correlations that make electrons heavier are left out.", "These are the figures of the magnetic order that is given, and can change much with that order.", "The remaining notes are on the crystal's structure and ground state.", "r²SCAN binds trivalent Yb too weakly, by about 0.6 eV for each Yb atom beyond its usual error, and divalent YbCl₂ by 0.4, in our tests against measurement.", "r²SCAN can give a metal moments that are too large, or that the real one lacks, and can choose the wrong order.", "r²SCAN's large moments on Mn made several metals' volumes over 5% too large in our tests."], "caution": "Some of these results are doubtful; see the notes after them.", "values": {"plasma_frequency_eV": 0.57, "rms_fermi_velocity_1e5_m_per_s": 1.43, "resistivity_times_mean_free_path_1e-16_ohm_m2": 228, "lowest_plasma_frequency_eV": 0.48, "highest_plasma_frequency_eV": 0.61, "resistivity_times_mean_free_path_along_best_axis_1e-16_ohm_m2": 207, "resistivity_times_mean_free_path_along_worst_axis_1e-16_ohm_m2": 290}, "structure": {"cell": {"a": 4.192, "c": 6.803}, "sites": [["Yb", "1a", 0, 0, 0], ["Mn", "2d", "1/3", "2/3", 0.3773], ["As", "2d", "1/3", "2/3", 0.748]], "relaxed_in": "r²SCAN", "starting_structure": "a measured one from the Crystallography Open Database"}, "ground_state": {"method": "r²SCAN", "program": "dft", "energy_above_hull_meV_per_atom": 0, "magnetic_order": "antiferromagnetic"}, "notes_on_the_results": {"notes": ["The plasma frequency is 0.61 eV in the ab plane and 0.48 along c, with a root mean square of 0.57. On their own k-mesh, these sums have 0.13 states per eV and atom at the Fermi level.", "The resistivity times λ is 207 × 10⁻¹⁶ Ω m² in the ab plane and 290 along c, with a harmonic mean of 228.", "r²SCAN puts ytterbium's filled 4f states too high, so the real crystal may be a semiconductor, with no Fermi surface.", "In this method it has few carriers, whose number rests on a slight overlap of the bands, so these figures are only rough.", "The remaining notes are on the crystal's structure and ground state.", "r²SCAN puts ytterbium's filled 4f states too high, which often closes a gap. In that functional the crystal's electrons nearly fill whole bands, so the real one may well be a semiconductor.", "Spin–orbit coupling takes the ground state's density of states at the Fermi level from 0.16 to 0.91 per eV per atom. So large a change may come from a sharp peak, and is then unreliable."]}, "run_times": {"this_property": ["r²SCAN single point with band energies, 5 runs (5 atoms, 972 k-points, spin-polarised): from 35 s (bands at 94 k-points) to 65 s (bands at 656 k-points) on 16 vCPUs (AMD EPYC), summing to 3.9 min.", "BoltzTraP2, band interpolation and Boltzmann transport, 3 runs (5 atoms, 16 bands): from 5 s (94 irreducible k-points) to 11 s (656 irreducible k-points) on 4 vCPUs (AMD EPYC), summing to 24 s.", "Together these used 64 vCPU-minutes."]}}